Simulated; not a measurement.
{"series": "on α-cristobalite SiO₂(101) with 4.9 single silanols per nm²: first a precursor of Si binds at O–H and loses Cl as HCl; and in this step NH₃ replaces the grafted group's Cl with NH₂, releasing HCl", "what_changes": "the rest of the precursor", "about": "These values are gathered from the members' own records, and the series may have further members that aren't given here. A pair of members is compared in the methods that have both. The methods disagree on it if two put it in opposite orders, each by more than any stated margin, and it's otherwise too close to tell if one is within that margin. Signs are counted likewise. A percentage is null where the mean size is within the margin. Agreement between methods doesn't show that they're right.", "quantities": [{"quantity": "the barrier from the lowest earlier minimum on the surface to the saddle, in eV", "methods_and_checks": ["Plane-wave PAW DFT on slabs in VASP 6.6.1, with no zero-point terms. A learned potential proposed the structures, r²SCAN+rVV10 converged them, and any other method is a single point on those. This sort of step missed our check against measurements. Against 4 measured apparent activation energies, of silanes with silica's OH and of water with Al–CH₃, with zero-point terms added, r²SCAN+rVV10 was off by 0.27 eV on average (31% of their mean size), and too low in 2. On the same structures the error was 0.26 eV (30%) in HSE06-D3(BJ), 0.28 eV (33%) in rev-vdW-DF2, 0.48 eV (56%) in RPBE. Of 5 differences over 0.3 eV between those cases, r²SCAN+rVV10 had the right sign in 3, and was off by 0.45 eV (55%) on average. One reference was measured in supercritical CO₂, and one is our slope through two measured rates. No barrier of a metal precursor, or on a nitride, was checked. As a rough test of energies, one molecule's ligand exchanges in r²SCAN+rVV10 released this share of a whole cycle's measured heat, which includes the film's condensation: 72% for Al₂O₃. These checks, and any counts of repeated searches, are from calculations in our DFT code, another code. On our DFT code's structures for 81 cases, VASP's barriers and energies differed from that code's by a mean 0.016 eV in r²SCAN+rVV10 (1.4% of their mean size), by 0.009 eV or less in HSE06-D3(BJ) and RPBE (under 1%), and by 0.031 eV in rev-vdW-DF2 (3%). In the 38 quickest of 64 cases that were repeated whole, r²SCAN+rVV10's values differed by a median 0.013 eV (1%). But three of those searches ended with another path or site, and had values up to fourfold, or 1.5 eV, apart. RPBE has no dispersion term, so can put a state that dispersion binds, as it does a large adsorbed molecule, far too high. The methods' agreement is therefore also counted without it. A value “on a cluster” is a hybrid's on the slab, corrected to the named method on a cluster that is cut from it, and so isn't independent of that hybrid's."], "members": [{"member": "SiMeCl₃", "r²SCAN+rVV10": 0.7, "CCSD(T) on a cluster": 0.79, "HSE06-D3(BJ)": 0.75, "rev-vdW-DF2": 0.7, "RPBE": 1.01, "ωB97M-V on a cluster": 0.77}, {"member": "SiMe₂Cl₂", "note": "Its own record lists a doubt.", "r²SCAN+rVV10": 0.78, "CCSD(T) on a cluster": 0.89, "HSE06-D3(BJ)": 0.86, "rev-vdW-DF2": 0.8, "RPBE": 1.01, "ωB97M-V on a cluster": 0.86}], "agreement": {"margin": 0.03, "all methods but CCSD(T) on a cluster and RPBE and ωB97M-V on a cluster": {"on_each_member's_sign": {"agree": 2, "disagree": 0}, "on_each_pair's_order": {"agree": 1, "disagree": 0}}, "all methods": {"on_each_member's_sign": {"agree": 2, "disagree": 0}, "on_each_pair's_order": {"agree": 0, "disagree": 0, "too_close_to_tell": 1}}, "HSE06-D3(BJ) against r²SCAN+rVV10": {"on_each_member's_sign": {"agree": 2, "disagree": 0}, "on_each_pair's_order": {"agree": 1, "disagree": 0}, "mean_difference": 0.065, "mean_absolute_difference_as_percent_of_the_mean_size": 8.8, "mean_absolute_difference_in_changes_between_members_as_percent_of_their_mean_size": 37.5}, "rev-vdW-DF2 against r²SCAN+rVV10": {"on_each_member's_sign": {"agree": 2, "disagree": 0}, "on_each_pair's_order": {"agree": 1, "disagree": 0}, "mean_difference": 0.01, "mean_absolute_difference_as_percent_of_the_mean_size": 1.4, "mean_absolute_difference_in_changes_between_members_as_percent_of_their_mean_size": 25.0}, "CCSD(T) on a cluster against r²SCAN+rVV10": {"on_each_member's_sign": {"agree": 2, "disagree": 0}, "on_each_pair's_order": {"agree": 1, "disagree": 0}, "mean_difference": 0.1, "mean_absolute_difference_as_percent_of_the_mean_size": 13.5, "mean_absolute_difference_in_changes_between_members_as_percent_of_their_mean_size": 25.0}, "RPBE against r²SCAN+rVV10": {"on_each_member's_sign": {"agree": 2, "disagree": 0}, "on_each_pair's_order": {"agree": 0, "disagree": 0, "too_close_to_tell": 1}, "mean_difference": 0.27, "mean_absolute_difference_as_percent_of_the_mean_size": 36.5, "mean_absolute_difference_in_changes_between_members_as_percent_of_their_mean_size": 100.0}, "ωB97M-V on a cluster against r²SCAN+rVV10": {"on_each_member's_sign": {"agree": 2, "disagree": 0}, "on_each_pair's_order": {"agree": 1, "disagree": 0}, "mean_difference": 0.075, "mean_absolute_difference_as_percent_of_the_mean_size": 10.1, "mean_absolute_difference_in_changes_between_members_as_percent_of_their_mean_size": 12.5}}}, {"quantity": "the largest rise on the whole way from the reactants to the products, any desorption included, in eV", "methods_and_checks": ["Plane-wave PAW DFT on slabs in VASP 6.6.1, with no zero-point terms. A learned potential proposed the structures, r²SCAN+rVV10 converged them, and any other method is a single point on those. This sort of step missed our check against measurements. Against 4 measured apparent activation energies, of silanes with silica's OH and of water with Al–CH₃, with zero-point terms added, r²SCAN+rVV10 was off by 0.27 eV on average (31% of their mean size), and too low in 2. On the same structures the error was 0.26 eV (30%) in HSE06-D3(BJ), 0.28 eV (33%) in rev-vdW-DF2, 0.48 eV (56%) in RPBE. Of 5 differences over 0.3 eV between those cases, r²SCAN+rVV10 had the right sign in 3, and was off by 0.45 eV (55%) on average. One reference was measured in supercritical CO₂, and one is our slope through two measured rates. No barrier of a metal precursor, or on a nitride, was checked. As a rough test of energies, one molecule's ligand exchanges in r²SCAN+rVV10 released this share of a whole cycle's measured heat, which includes the film's condensation: 72% for Al₂O₃. These checks, and any counts of repeated searches, are from calculations in our DFT code, another code. On our DFT code's structures for 81 cases, VASP's barriers and energies differed from that code's by a mean 0.016 eV in r²SCAN+rVV10 (1.4% of their mean size), by 0.009 eV or less in HSE06-D3(BJ) and RPBE (under 1%), and by 0.031 eV in rev-vdW-DF2 (3%). In the 38 quickest of 64 cases that were repeated whole, r²SCAN+rVV10's values differed by a median 0.013 eV (1%). But three of those searches ended with another path or site, and had values up to fourfold, or 1.5 eV, apart. RPBE has no dispersion term, so can put a state that dispersion binds, as it does a large adsorbed molecule, far too high. The methods' agreement is therefore also counted without it. A value “on a cluster” is a hybrid's on the slab, corrected to the named method on a cluster that is cut from it, and so isn't independent of that hybrid's."], "members": [{"member": "SiMeCl₃", "r²SCAN+rVV10": 0.89, "CCSD(T) on a cluster": 0.81, "HSE06-D3(BJ)": 0.9, "rev-vdW-DF2": 0.88, "RPBE": 1.01, "ωB97M-V on a cluster": 0.84}, {"member": "SiMe₂Cl₂", "note": "Its own record lists a doubt.", "r²SCAN+rVV10": 1.03, "CCSD(T) on a cluster": 1.03, "HSE06-D3(BJ)": 1.08, "rev-vdW-DF2": 1.01, "RPBE": 1.01, "ωB97M-V on a cluster": 1.07}], "agreement": {"margin": 0.03, "all methods but CCSD(T) on a cluster and RPBE and ωB97M-V on a cluster": {"on_each_member's_sign": {"agree": 2, "disagree": 0}, "on_each_pair's_order": {"agree": 1, "disagree": 0}}, "all methods": {"on_each_member's_sign": {"agree": 2, "disagree": 0}, "on_each_pair's_order": {"agree": 0, "disagree": 0, "too_close_to_tell": 1}}, "HSE06-D3(BJ) against r²SCAN+rVV10": {"on_each_member's_sign": {"agree": 2, "disagree": 0}, "on_each_pair's_order": {"agree": 1, "disagree": 0}, "mean_difference": 0.03, "mean_absolute_difference_as_percent_of_the_mean_size": 3.1, "mean_absolute_difference_in_changes_between_members_as_percent_of_their_mean_size": 28.6}, "rev-vdW-DF2 against r²SCAN+rVV10": {"on_each_member's_sign": {"agree": 2, "disagree": 0}, "on_each_pair's_order": {"agree": 1, "disagree": 0}, "mean_difference": -0.015, "mean_absolute_difference_as_percent_of_the_mean_size": 1.6, "mean_absolute_difference_in_changes_between_members_as_percent_of_their_mean_size": 7.1}, "CCSD(T) on a cluster against r²SCAN+rVV10": {"on_each_member's_sign": {"agree": 2, "disagree": 0}, "on_each_pair's_order": {"agree": 1, "disagree": 0}, "mean_difference": -0.04, "mean_absolute_difference_as_percent_of_the_mean_size": 4.2, "mean_absolute_difference_in_changes_between_members_as_percent_of_their_mean_size": 57.1}, "RPBE against r²SCAN+rVV10": {"on_each_member's_sign": {"agree": 2, "disagree": 0}, "on_each_pair's_order": {"agree": 0, "disagree": 0, "too_close_to_tell": 1}, "mean_difference": 0.05, "mean_absolute_difference_as_percent_of_the_mean_size": 7.3, "mean_absolute_difference_in_changes_between_members_as_percent_of_their_mean_size": 100.0}, "ωB97M-V on a cluster against r²SCAN+rVV10": {"on_each_member's_sign": {"agree": 2, "disagree": 0}, "on_each_pair's_order": {"agree": 1, "disagree": 0}, "mean_difference": -0.005, "mean_absolute_difference_as_percent_of_the_mean_size": 4.7, "mean_absolute_difference_in_changes_between_members_as_percent_of_their_mean_size": 64.3}}}, {"quantity": "the saddle's energy from the gas, in eV", "methods_and_checks": ["Plane-wave PAW DFT on slabs in VASP 6.6.1, with no zero-point terms. A learned potential proposed the structures, r²SCAN+rVV10 converged them, and any other method is a single point on those. This sort of step missed our check against measurements. Against 4 measured apparent activation energies, of silanes with silica's OH and of water with Al–CH₃, with zero-point terms added, r²SCAN+rVV10 was off by 0.27 eV on average (31% of their mean size), and too low in 2. On the same structures the error was 0.26 eV (30%) in HSE06-D3(BJ), 0.28 eV (33%) in rev-vdW-DF2, 0.48 eV (56%) in RPBE. Of 5 differences over 0.3 eV between those cases, r²SCAN+rVV10 had the right sign in 3, and was off by 0.45 eV (55%) on average. One reference was measured in supercritical CO₂, and one is our slope through two measured rates. No barrier of a metal precursor, or on a nitride, was checked. As a rough test of energies, one molecule's ligand exchanges in r²SCAN+rVV10 released this share of a whole cycle's measured heat, which includes the film's condensation: 72% for Al₂O₃. These checks, and any counts of repeated searches, are from calculations in our DFT code, another code. On our DFT code's structures for 81 cases, VASP's barriers and energies differed from that code's by a mean 0.016 eV in r²SCAN+rVV10 (1.4% of their mean size), by 0.009 eV or less in HSE06-D3(BJ) and RPBE (under 1%), and by 0.031 eV in rev-vdW-DF2 (3%). In the 38 quickest of 64 cases that were repeated whole, r²SCAN+rVV10's values differed by a median 0.013 eV (1%). But three of those searches ended with another path or site, and had values up to fourfold, or 1.5 eV, apart. RPBE has no dispersion term, so can put a state that dispersion binds, as it does a large adsorbed molecule, far too high. The methods' agreement is therefore also counted without it. A value “on a cluster” is a hybrid's on the slab, corrected to the named method on a cluster that is cut from it, and so isn't independent of that hybrid's."], "members": [{"member": "SiMeCl₃", "r²SCAN+rVV10": -0.04, "CCSD(T) on a cluster": 0.14, "HSE06-D3(BJ)": 0.03, "rev-vdW-DF2": -0.04, "RPBE": 0.62, "ωB97M-V on a cluster": 0.12}, {"member": "SiMe₂Cl₂", "note": "Its own record lists a doubt.", "r²SCAN+rVV10": 0.09, "CCSD(T) on a cluster": 0.21, "HSE06-D3(BJ)": 0.16, "rev-vdW-DF2": 0.12, "RPBE": 0.71, "ωB97M-V on a cluster": 0.18}], "agreement": {"margin": 0.03, "all methods but CCSD(T) on a cluster and RPBE and ωB97M-V on a cluster": {"on_each_member's_sign": {"agree": 1, "disagree": 0, "too_close_to_tell": 1}, "on_each_pair's_order": {"agree": 1, "disagree": 0}}, "all methods": {"on_each_member's_sign": {"agree": 1, "disagree": 1}, "on_each_pair's_order": {"agree": 1, "disagree": 0}}, "HSE06-D3(BJ) against r²SCAN+rVV10": {"on_each_member's_sign": {"agree": 1, "disagree": 0, "too_close_to_tell": 1}, "on_each_pair's_order": {"agree": 1, "disagree": 0}, "mean_difference": 0.07, "mean_absolute_difference_as_percent_of_the_mean_size": 107.7, "mean_absolute_difference_in_changes_between_members_as_percent_of_their_mean_size": 0.0}, "rev-vdW-DF2 against r²SCAN+rVV10": {"on_each_member's_sign": {"agree": 2, "disagree": 0}, "on_each_pair's_order": {"agree": 1, "disagree": 0}, "mean_difference": 0.015, "mean_absolute_difference_as_percent_of_the_mean_size": 23.1, "mean_absolute_difference_in_changes_between_members_as_percent_of_their_mean_size": 23.1}, "CCSD(T) on a cluster against r²SCAN+rVV10": {"on_each_member's_sign": {"agree": 1, "disagree": 1}, "on_each_pair's_order": {"agree": 1, "disagree": 0}, "mean_difference": 0.15, "mean_absolute_difference_as_percent_of_the_mean_size": 230.8, "mean_absolute_difference_in_changes_between_members_as_percent_of_their_mean_size": 46.2}, "RPBE against r²SCAN+rVV10": {"on_each_member's_sign": {"agree": 1, "disagree": 1}, "on_each_pair's_order": {"agree": 1, "disagree": 0}, "mean_difference": 0.64, "mean_absolute_difference_as_percent_of_the_mean_size": 984.6, "mean_absolute_difference_in_changes_between_members_as_percent_of_their_mean_size": 30.8}, "ωB97M-V on a cluster against r²SCAN+rVV10": {"on_each_member's_sign": {"agree": 1, "disagree": 1}, "on_each_pair's_order": {"agree": 1, "disagree": 0}, "mean_difference": 0.125, "mean_absolute_difference_as_percent_of_the_mean_size": 192.3, "mean_absolute_difference_in_changes_between_members_as_percent_of_their_mean_size": 53.8}}}, {"quantity": "the adsorption energy, in eV", "methods_and_checks": ["Plane-wave PAW DFT on slabs in VASP 6.6.1, with no zero-point terms. A learned potential proposed the structures, r²SCAN+rVV10 converged them, and any other method is a single point on those. This sort of step missed our check against measurements. Against 4 measured apparent activation energies, of silanes with silica's OH and of water with Al–CH₃, with zero-point terms added, r²SCAN+rVV10 was off by 0.27 eV on average (31% of their mean size), and too low in 2. On the same structures the error was 0.26 eV (30%) in HSE06-D3(BJ), 0.28 eV (33%) in rev-vdW-DF2, 0.48 eV (56%) in RPBE. Of 5 differences over 0.3 eV between those cases, r²SCAN+rVV10 had the right sign in 3, and was off by 0.45 eV (55%) on average. One reference was measured in supercritical CO₂, and one is our slope through two measured rates. No barrier of a metal precursor, or on a nitride, was checked. As a rough test of energies, one molecule's ligand exchanges in r²SCAN+rVV10 released this share of a whole cycle's measured heat, which includes the film's condensation: 72% for Al₂O₃. These checks, and any counts of repeated searches, are from calculations in our DFT code, another code. On our DFT code's structures for 81 cases, VASP's barriers and energies differed from that code's by a mean 0.016 eV in r²SCAN+rVV10 (1.4% of their mean size), by 0.009 eV or less in HSE06-D3(BJ) and RPBE (under 1%), and by 0.031 eV in rev-vdW-DF2 (3%). In the 38 quickest of 64 cases that were repeated whole, r²SCAN+rVV10's values differed by a median 0.013 eV (1%). But three of those searches ended with another path or site, and had values up to fourfold, or 1.5 eV, apart. RPBE has no dispersion term, so can put a state that dispersion binds, as it does a large adsorbed molecule, far too high. The methods' agreement is therefore also counted without it. A value “on a cluster” is a hybrid's on the slab, corrected to the named method on a cluster that is cut from it, and so isn't independent of that hybrid's."], "members": [{"member": "SiMeCl₃", "r²SCAN+rVV10": -0.74, "CCSD(T) on a cluster": -0.65, "HSE06-D3(BJ)": -0.72, "rev-vdW-DF2": -0.74, "RPBE": -0.4, "ωB97M-V on a cluster": -0.66}, {"member": "SiMe₂Cl₂", "note": "Its own record lists a doubt.", "r²SCAN+rVV10": -0.69, "CCSD(T) on a cluster": -0.68, "HSE06-D3(BJ)": -0.7, "rev-vdW-DF2": -0.67, "RPBE": -0.3, "ωB97M-V on a cluster": -0.68}], "agreement": {"margin": 0.03, "all methods but CCSD(T) on a cluster and RPBE and ωB97M-V on a cluster": {"on_each_member's_sign": {"agree": 2, "disagree": 0}, "on_each_pair's_order": {"agree": 0, "disagree": 0, "too_close_to_tell": 1}}, "all methods": {"on_each_member's_sign": {"agree": 2, "disagree": 0}, "on_each_pair's_order": {"agree": 0, "disagree": 0, "too_close_to_tell": 1}}, "HSE06-D3(BJ) against r²SCAN+rVV10": {"on_each_member's_sign": {"agree": 2, "disagree": 0}, "on_each_pair's_order": {"agree": 0, "disagree": 0, "too_close_to_tell": 1}, "mean_difference": 0.005, "mean_absolute_difference_as_percent_of_the_mean_size": 2.1, "mean_absolute_difference_in_changes_between_members_as_percent_of_their_mean_size": 60.0}, "rev-vdW-DF2 against r²SCAN+rVV10": {"on_each_member's_sign": {"agree": 2, "disagree": 0}, "on_each_pair's_order": {"agree": 1, "disagree": 0}, "mean_difference": 0.01, "mean_absolute_difference_as_percent_of_the_mean_size": 1.4, "mean_absolute_difference_in_changes_between_members_as_percent_of_their_mean_size": 40.0}, "CCSD(T) on a cluster against r²SCAN+rVV10": {"on_each_member's_sign": {"agree": 2, "disagree": 0}, "on_each_pair's_order": {"agree": 0, "disagree": 0, "too_close_to_tell": 1}, "mean_difference": 0.05, "mean_absolute_difference_as_percent_of_the_mean_size": 7.0, "mean_absolute_difference_in_changes_between_members_as_percent_of_their_mean_size": 160.0}, "RPBE against r²SCAN+rVV10": {"on_each_member's_sign": {"agree": 2, "disagree": 0}, "on_each_pair's_order": {"agree": 1, "disagree": 0}, "mean_difference": 0.365, "mean_absolute_difference_as_percent_of_the_mean_size": 51.0, "mean_absolute_difference_in_changes_between_members_as_percent_of_their_mean_size": 100.0}, "ωB97M-V on a cluster against r²SCAN+rVV10": {"on_each_member's_sign": {"agree": 2, "disagree": 0}, "on_each_pair's_order": {"agree": 0, "disagree": 0, "too_close_to_tell": 1}, "mean_difference": 0.045, "mean_absolute_difference_as_percent_of_the_mean_size": 6.3, "mean_absolute_difference_in_changes_between_members_as_percent_of_their_mean_size": 140.0}}}, {"quantity": "the reaction energy, in eV", "methods_and_checks": ["Plane-wave PAW DFT on slabs in VASP 6.6.1, with no zero-point terms. A learned potential proposed the structures, r²SCAN+rVV10 converged them, and any other method is a single point on those. This sort of step missed our check against measurements. Against 4 measured apparent activation energies, of silanes with silica's OH and of water with Al–CH₃, with zero-point terms added, r²SCAN+rVV10 was off by 0.27 eV on average (31% of their mean size), and too low in 2. On the same structures the error was 0.26 eV (30%) in HSE06-D3(BJ), 0.28 eV (33%) in rev-vdW-DF2, 0.48 eV (56%) in RPBE. Of 5 differences over 0.3 eV between those cases, r²SCAN+rVV10 had the right sign in 3, and was off by 0.45 eV (55%) on average. One reference was measured in supercritical CO₂, and one is our slope through two measured rates. No barrier of a metal precursor, or on a nitride, was checked. As a rough test of energies, one molecule's ligand exchanges in r²SCAN+rVV10 released this share of a whole cycle's measured heat, which includes the film's condensation: 72% for Al₂O₃. These checks, and any counts of repeated searches, are from calculations in our DFT code, another code. On our DFT code's structures for 81 cases, VASP's barriers and energies differed from that code's by a mean 0.016 eV in r²SCAN+rVV10 (1.4% of their mean size), by 0.009 eV or less in HSE06-D3(BJ) and RPBE (under 1%), and by 0.031 eV in rev-vdW-DF2 (3%). In the 38 quickest of 64 cases that were repeated whole, r²SCAN+rVV10's values differed by a median 0.013 eV (1%). But three of those searches ended with another path or site, and had values up to fourfold, or 1.5 eV, apart. RPBE has no dispersion term, so can put a state that dispersion binds, as it does a large adsorbed molecule, far too high. The methods' agreement is therefore also counted without it. A value “on a cluster” is a hybrid's on the slab, corrected to the named method on a cluster that is cut from it, and so isn't independent of that hybrid's."], "members": [{"member": "SiMeCl₃", "r²SCAN+rVV10": 0.09, "HSE06-D3(BJ)": 0.14, "rev-vdW-DF2": 0.09, "RPBE": 0.23}, {"member": "SiMe₂Cl₂", "note": "Its own record lists a doubt.", "r²SCAN+rVV10": 0.26, "HSE06-D3(BJ)": 0.3, "rev-vdW-DF2": 0.25, "RPBE": 0.35}], "agreement": {"margin": 0.03, "all methods but RPBE": {"on_each_member's_sign": {"agree": 2, "disagree": 0}, "on_each_pair's_order": {"agree": 1, "disagree": 0}}, "all methods": {"on_each_member's_sign": {"agree": 2, "disagree": 0}, "on_each_pair's_order": {"agree": 1, "disagree": 0}}, "HSE06-D3(BJ) against r²SCAN+rVV10": {"on_each_member's_sign": {"agree": 2, "disagree": 0}, "on_each_pair's_order": {"agree": 1, "disagree": 0}, "mean_difference": 0.045, "mean_absolute_difference_as_percent_of_the_mean_size": 25.7, "mean_absolute_difference_in_changes_between_members_as_percent_of_their_mean_size": 5.9}, "rev-vdW-DF2 against r²SCAN+rVV10": {"on_each_member's_sign": {"agree": 2, "disagree": 0}, "on_each_pair's_order": {"agree": 1, "disagree": 0}, "mean_difference": -0.005, "mean_absolute_difference_as_percent_of_the_mean_size": 2.9, "mean_absolute_difference_in_changes_between_members_as_percent_of_their_mean_size": 5.9}, "RPBE against r²SCAN+rVV10": {"on_each_member's_sign": {"agree": 2, "disagree": 0}, "on_each_pair's_order": {"agree": 1, "disagree": 0}, "mean_difference": 0.115, "mean_absolute_difference_as_percent_of_the_mean_size": 65.7, "mean_absolute_difference_in_changes_between_members_as_percent_of_their_mean_size": 29.4}}}]}